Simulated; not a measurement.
{"formula": "Y3BiO3", "space_group": "C2/m", "property": "point defect", "of": {"defect": "N on O's site", "site": ["O", "4i", 0.3374, 0, 0.9857]}, "method": {"name": "r²SCAN supercell at one k-point, searched from several starting structures in PBEsol, relaxed in VASP, given its energies by single points in our DFT code, corrected for its size, and set against HSE06's band edges", "program": "VASP 6.6.1 for the supercells' structures, with our DFT code for their energies, our DFT code for the band edges and the permittivity, and pydefect 0.10.1 for the correction", "known_error": "Twenty-four acceptors' levels were 0.26 eV from measured ones on average, and mostly too deep; formation energies were 0.5 eV off for Schottky and Frenkel pairs, nearly all in halides, and a like calculation of neutral oxygen vacancies was 0.8 eV off. All those tests but the oxygen vacancies' had VASP's energies for the supercells, and not our DFT code's. The cells weren't relaxed again in our DFT code, which would usually change the energies only slightly."}, "notes": ["N₂ and O₂ are taken as no richer than at 1000 K and 1 bar, and all else is at 0 K.", "Only the nearest neighbours are listed, so longer bonds may be left out."], "caution": "Some of these results are doubtful; see the notes after them.", "values": {"host_band_gap_eV": 0.71, "stable_charges": [0, -1], "further_charges_may_be_stable": true, "transition_levels": [{"charges": "0/-1", "above_valence_band_eV": null, "below_conduction_band_eV": null}], "formation_energy_with_fermi_level_at_valence_band_top_eV": {"0": null, "-1": -0.15}, "formation_energy_with_fermi_level_in_mid_gap_eV": -0.51, "growth_for_these_energies": {"favours_the_defect": "most", "chemical_potentials_from_elements_at_0_K_eV": {"N": -2.6, "O": -5.57}, "in_equilibrium_with": ["the phases into which the crystal would decompose, in its place", "solid YBi from the Materials Project", "solid Y₂O₃ from the Materials Project", "solid Y₂BiO₂ from the Materials Project", "solid Y₆ON₅ from Alexandria"]}}, "structure": {"cell": {"a": 13.114, "b": 3.897, "c": 11.737, "beta": 118.43}, "sites": [["Y", "4i", 0.1221, 0, 0.4403], ["Y", "4i", 0.1291, 0, 0.9038], ["Y", "4i", 0.3459, 0, 0.795], ["Bi", "4i", 0.3815, 0, 0.3197], ["O", "4i", 0.0623, 0, 0.1911], ["O", "4i", 0.3108, 0, 0.5922], ["O", "4i", 0.3374, 0, 0.9857]], "relaxed_in": "r²SCAN", "starting_structure": "a guess, made by putting other elements into another crystal's structure, and relaxing or resizing it with learned potentials"}, "ground_state": {"method": "r²SCAN", "program": "our DFT code", "energy_above_hull_meV_per_atom": 36, "magnetic_order": "none"}, "notes_on_the_results": {"notes": ["Its formation energy is below zero at every Fermi level, so either the crystal takes up this defect in bulk, or a competing phase that would limit it isn't listed.", "Charges from +1 to −1 were calculated, in a supercell of 70 atoms whose images lie 11.7 Å apart. There, at one mean-value k-point, away from Γ, VASP relaxed ten defect structures with PBEsol, and then, with r²SCAN, the best at each charge that the defect held. A relaxation stops, often at its first step in the second functional, once it is predicted to gain under 4 meV more in the first or 8 meV in the second, and that gain is counted. One that runs out of steps may have up to 50 meV left. The size correction (after Kumagai and Oba) uses a static permittivity of 21 to 29 by axis. Of three sites it is on the one that is lowest at a charge of −1, by 0.06 and 0.45 eV in PBEsol. Its other charges were started only there, and on another site its levels may differ.", "Aligned by the mean electrostatic potential, HSE06's valence-band top lies 0.10 eV below r²SCAN's, and its conduction-band bottom 0.16 eV above r²SCAN's, whose gap is 0.45 eV with the supercell's settings. These values leave out spin–orbit coupling, which hardly changes the ground state's gap. Unless it is said below, a deep level stays put while those edges move, so its depth changes by that edge's shift.", "The formation energies and levels are from single points in our DFT code with r²SCAN, at the same k-point, on the structures that VASP relaxed: the perfect cell's and the defect's at a charge of −1. The elements' energies are our DFT code's too, as the chemical potentials are. The structures, the spins, the orbitals that decide which states count and the band masses are VASP's. So are r²SCAN's own gap and band edges above.", "The level (0/−1) isn't settled: at a charge of 0, not every starting structure settled in the search for a distortion that traps its hole. It isn't known whether the defect can turn positive.", "At a charge of −1, it has 4 Y at 2.23 to 2.37 Å, where O had 4 Y at 2.26 to 2.43 Å.", "These energies put the crystal 36 meV per atom above its competing phases of other formulas, so it is taken as level with them, which narrows the chemical potentials' range or fixes them.", "These further numbers aren't settled. With a calculated band mass of 0.3 free-electron masses, a hydrogen-like model would bind the hole at a charge of 0 by under 0.01 eV.", "These numbers aren't settled, and are only for information. With the Fermi level at the valence-band top, the formation energy came out at −0.16 eV or less at a charge of 0. A bound isn't a run's energy, but that of the next charge with a weakly bound carrier added.", "The remaining notes are on the crystal's structure and ground state.", "In r²SCAN, a gap as narrow as this crystal's is often half the real one, or less."]}, "run_times": {"this_property": ["Our DFT code, r²SCAN single point (14 atoms, 36 k-points): 9 s on 4 vCPUs (AMD EPYC).", "Our DFT code, HSE06 single point with band energies, 2 runs (14 atoms, 81 k-points): 3.1 min (bands at 3 k-points) and 4.1 min (bands at 1 k-point) on 16 vCPUs (AMD EPYC).", "Our DFT code, r²SCAN single point with band energies (14 atoms, 100 k-points, bands at 4 k-points): 19 s on 4 vCPUs (AMD EPYC).", "Our DFT code, r²SCAN DFPT Γ-point phonons, permittivity and Born charges with their ground state (14 atoms, 108 k-points, 192-point k-mesh for the density and further k-points of its own for the field's response): 4.4 min on 16 vCPUs (AMD EPYC).", "pydefect, finite-size charge corrections, 9 runs: 2 to 3 s each on 4 vCPUs, summing to 21 s.", "Our DFT code, r²SCAN single point, 2 runs (70 atoms, 1 k-point): 22 s and 41 s (charged cell) on 4 vCPUs (Intel Xeon).", "Its runs, timed or not, include those on the perfect crystal, and any on an element, but not those behind its hull of competing phases."]}}